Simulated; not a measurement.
{"formula": "CaWF5", "space_group": "C2/c", "property": "surface energy and band edges", "of": {"face": "(1 1 -1)", "terminations": ["half a plane of F, with F at 0.52 Å, Ca at 0.62 Å, F at 1.00 Å, F at 1.26 Å, W at 1.67 Å, F at 2.09 Å, F at 2.34 Å, Ca at 2.72 Å, F at 2.82 Å, 2 F at 3.38 Å and W at 4.11 Å beneath it as cut", "half a plane of F, with W at 0.69 Å, 2 F at 1.43 Å and F at 1.99 Å beneath it as cut"]}, "method": {"name": "r²SCAN+U (U = 3 eV on W) on a slab, with HSE06 for the band edges that are marked so", "program": "dft"}, "notes": ["The cut leaves half of one plane on each side, and a face that ends in a whole plane can have very different values.", "The cut breaks 6.6 Ca–F (2.19 to 2.30 Å) and 4.4 W–F (2.08 to 2.09 Å) bonds per nm², for the two new faces together.", "The slab's two sides differ, so its energy and stress are their means, and any pair of numbers is in the order of the terminations.", "With a U, the d or f electrons at a face may have several states, and no other was sought.", "The slab is bare and stoichiometric. A learned potential (PET-OMat) chose its cut and starting positions, from which r²SCAN+U relaxed it, with its middle held.", "The values leave out spin–orbit coupling.", "The remaining notes are on the crystal's structure and ground state.", "The gap in r²SCAN+U may be too narrow, but a U on Mo or W can also open a gap in a crystal that is really a metal.", "The magnetic orders were compared without spin–orbit coupling, which is strong on W, and can change which is lowest.", "r²SCAN+U can choose the wrong magnetic order, or give one to a crystal that really has none."], "caution": "Some of these results are doubtful; see the notes after them.", "structure": {"cell": {"a": 9.248, "b": 6.797, "c": 7.78, "beta": 113.97}, "sites": [["Ca", "4e", 0, 0.4656, 0.25], ["W", "4a", 0, 0, 0], ["F", "4e", 0, 0.1133, 0.25], ["F", "8f", 0.0087, 0.3036, 0.9701], ["F", "8f", 0.2406, 0.0286, 0.627]], "relaxed_in": "r²SCAN+U (U = 3 eV on W)", "starting_structure": "a calculated one from the Alexandria database", "slab": {"atoms": 70, "thickness_A": 24.4, "surface_cell": {"a": 5.74, "b": 8.01, "gamma": 84.0}}}, "values": {"mean_surface_energy_J_per_m2": null, "ionisation_energy_eV": null, "electron_affinity_eV": null}, "ground_state": {"method": "r²SCAN+U", "program": "dft", "energy_above_hull_meV_per_atom": 49, "magnetic_order": "antiferromagnetic"}, "notes_on_the_results": {"notes": ["The slab, or the cell that it's set against, may not have kept the crystal's state of spins and orbitals, since the slab has under a quarter of that cell's gap. So its figures are unreliable, and none is given as a value.", "The remaining notes are on the crystal's structure and ground state.", "The lowest calculated mixture of competing phases rests on the fitted energy of W, with which that metal's compounds are usually off by 0.1 eV for each of its atoms, and seldom by over 0.3. Alloys and other metal-rich compounds of W are left out in r²SCAN+U, and one of them might lower the mixture.", "In rougher runs, whose k-points may differ, another magnetic order lies only 2.2 meV per W above the one that is given, and has a gap in r²SCAN+U that is about 0.3 eV narrower."], "on_the_method": {"known_error": "None applies, since it gives no value."}}, "run_times": {"this_property": ["The learned potential PET-OMat, first guess at the structure, which DFT may not use (14 atoms): 10 s on 4 vCPUs (Intel Xeon).", "The learned potential PET-OMat, screening and relaxations of candidate slabs, 4 runs: from 95 s (at most 96 atoms, 1 face) to 12 min (at most 96 atoms, 15 faces) on 16 vCPUs (AMD EPYC), summing to 27 min.", "r²SCAN+U relaxation in a fixed cell, 9 runs (spin-polarised, cell with vacuum): from 86 s (84 atoms, 3 k-points, 11 steps) to 27 min (70 atoms, 35 k-points, 7 steps) on 16 vCPUs, summing to 53 min.", "r²SCAN+U single point, 21 runs (spin-polarised): from 6 s (14 atoms, 64 k-points) to 28 min (70 atoms, 70 k-points, cell with vacuum) on 16 vCPUs, summing to 96 min.", "r²SCAN+U single point with band energies, 3 runs (spin-polarised, cell with vacuum): from 5.1 min (126 atoms, 6 k-points, bands at 17 k-points) to 13 min (140 atoms, 6 k-points, bands at 17 k-points) on 16 vCPUs, summing to 24 min.", "r²SCAN+U single point with band energies, 2 runs (14 atoms, bands at 1 k-point, spin-polarised): 26 s (45 k-points) and 27 s (30 k-points) on 4 vCPUs (Intel Xeon).", "HSE06 single point, 6 runs (spin-polarised): from 24 s (14 atoms, 30 k-points) to 15 min (84 atoms, 4 k-points, cell with vacuum) on 16 vCPUs, summing to 44 min.", "PBEsol+U single point (14 atoms, 15 k-points, spin-polarised): 8 s on 4 vCPUs (AMD EPYC).", "Together these used 66 vCPU-hours.", "These runs were for 5 cuts of its faces together."]}}